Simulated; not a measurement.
{"formula": "RbCuRu2O8", "space_group": "R-3", "property": "relaxed structure and formation energy", "method": {"name": "r²SCAN", "program": "dft", "known_error": "On oxides and halides in our tests, it missed measured formation enthalpies by 0.07 eV per atom and volumes by 1% on average. Its competing phases and elements may have used any of our builds. Put on one zero, their energies agreed within 0.13 meV per atom in nine of ten, but about one magnetic run in fifty ended in another state."}, "notes": ["The hull is built from a list of measured and predicted phases of these elements, in the same method. Most of those were relaxed by a learned potential and then loosely by DFT, which in a few left the potential's cell as it was.", "In our tests the cohesive energies of 22 transition metals missed by 0.4 eV per atom on average, and a compound carries its elements' errors in proportion.", "A label such as O1 counts that element's sites, in the structure's order.", "The formation energy is relative to bcc Rb, fcc Cu, hcp Ru and O₂ molecules.", "Our list of phases has no other structure of this formula, so none was compared.", "r²SCAN binds monovalent Cu in oxides too weakly against divalent Cu and the metal, by about 0.1 eV for each Cu atom in our test against measurement. So it makes Cu₂O unstable against CuO and Cu, though the real one is stable.", "Without a U, r²SCAN can turn an insulating oxide or halide with moments into a metal.", "The calculation leaves out spin–orbit coupling, which is strong on Ru, and can change or remove the moments, and with them the order and any gap.", "r²SCAN can give a metal moments that are too large, or that the real one lacks, and can choose the wrong order."], "caution": "Some of these results are doubtful; see the notes after them.", "structure": {"cell": {"a": 5.098, "c": 24.626}, "sites": [["Rb", "3a", 0, 0, 0], ["Cu", "3b", 0, 0, 0.5], ["Ru", "6c", 0, 0, 0.237], ["O", "6c", 0, 0, 0.3072], ["O", "18f", 0.0027, 0.3543, 0.119]], "relaxed_in": "r²SCAN", "before_relaxation": {"source": "a calculated one from the Alexandria database", "space_group": "R-3", "cell": {"a": 5.202, "c": 25.962}, "sites": [["Rb", "3a", 0, 0, 0], ["Cu", "3b", 0, 0, 0.5], ["Ru", "6c", 0, 0, 0.2356], ["O", "6c", 0, 0, 0.3034], ["O", "18f", 0.0016, 0.3607, 0.1204]]}}, "values": {"formation_energy_eV_per_atom": -0.992, "energy_above_hull_meV_per_atom": 60, "cohesive_energy_eV_per_atom": 4.32, "band_gap_eV": 0.0, "states_at_fermi_level_per_eV_per_atom": 0.25, "unenhanced_sommerfeld_coefficient_mJ_per_K2_per_mol_of_atoms": 0.6, "density_g_per_cm3": 4.31, "volume_Å3_per_atom": 15.4, "magnetic_order": "ferrimagnetic", "kind_of_order_is_decided_in_this_method": false, "net_moment_μB_per_formula_unit": 2.0, "dimensions_of_bonding": 3, "is_polar": false, "nearest_neighbours_Å": {"Ru–O": 1.73, "Cu–O": 2.02, "Rb–O": 3.01}, "neighbours": {"Rb": "12 O (6 at 3.01 and 6 at 3.44 Å)", "Cu": "6 O at 2.02 Å [CuO₆ octahedron]", "Ru": "4 O (1 at 1.73 and 3 at 1.75 Å) [RuO₄ tetrahedron]", "O1": "1 Ru at 1.73 Å and 3 Rb at 3.01 Å", "O2": "1 Ru at 1.75 Å, 1 Cu at 2.02 Å (Ru–O–Cu 130°) and 1 Rb at 3.44 Å"}, "shortest_distances_of_other_pairs_Å": {"Cu–Ru": 3.41, "Rb–Ru": 3.78}, "lowest_mixture_of_other_formulas": [{"formula": "RbRuO4", "space_group": "I4_1/a", "share_of_atoms": 0.5, "formation_energy_eV_per_atom": -1.221, "structure_is_by_analogy": true}, {"formula": "CuRu2O6", "space_group": "P4_2/mnm", "share_of_atoms": 0.375, "formation_energy_eV_per_atom": -1.001, "structure_is_by_analogy": true}, {"formula": "Cu3O4", "space_group": "P2_1/c", "share_of_atoms": 0.097, "formation_energy_eV_per_atom": -0.668, "structure_is_by_analogy": true}, {"formula": "O2", "space_group": "C2/m", "share_of_atoms": 0.028, "formation_energy_eV_per_atom": -0.028, "structure_is_from": "the Materials Project"}], "energy_above_that_mixture_meV_per_atom": 60}, "notes_on_the_results": {"notes": ["DFT reaches this structure both by itself and after a learned potential has taken the relaxation's first steps. No distortion of lower symmetry was looked for, except any that an order of spins or orbitals brings, so the crystal may be unstable against one.", "The states at the Fermi level are averaged over about 0.1 eV. Its bands overlap so little that this average may be what gives it most of them, so they and the Sommerfeld coefficient are only rough.", "Through its 6 O, Cu shares corners with 6 Ru. Through its 4 O, Ru shares corners with 3 Cu. That count leaves out Rb.", "The magnetic order is undecided, since the lowest states are too close to rank with confidence.", "It has no gap, as the valence and conduction bands overlap, by at least 0.04 eV."]}, "run_times": {"relaxation_and_ground_state": ["The learned potential PET-MAD, first guess at the structure, which DFT may not use (12 atoms): 12 s on 4 vCPUs (AMD EPYC).", "r²SCAN single point, 2 runs (12 atoms, 49 k-points, spin-polarised): 22 to 24 s each on 4 vCPUs (Intel Xeon).", "r²SCAN single point (24 atoms, 98 k-points, spin-polarised, light settings): 21 s on 16 vCPUs (Intel Xeon).", "r²SCAN relaxation, 2 runs (12 atoms, spin-polarised, 7 steps): 16 s (81 k-points) and 18 s (196 k-points) on 16 vCPUs (Intel Xeon).", "r²SCAN single point (12 atoms, 196 k-points, light settings): 9 s on 4 vCPUs (Intel Xeon).", "r²SCAN single point, 13 runs (spin-polarised): from 5 s (12 atoms, 196 k-points, light settings) to 36 s (24 atoms, 256 k-points) on 16 vCPUs (Intel Xeon), summing to 4.1 min.", "r²SCAN single point with band energies, 3 runs (12 atoms, 512 k-points, spin-polarised): from 22 s (bands at 58 k-points) to 36 s (bands at 246 k-points) on 16 vCPUs (Intel Xeon), summing to 81 s.", "Together these used 1.8 vCPU-hours."]}}